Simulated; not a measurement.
{"material": "A free film of polar orthorhombic (Pca2₁) HfO2 with (100) faces, 6 layers of cations thick, at its crystal's own lattice, with 1 × (O replaced by 2 Cl) on each face of the cell", "series": ["A free film of polar orthorhombic (Pca2₁) HfO2 with (100) faces, 6 layers of cations thick, at its crystal's own lattice, with both faces ended alike. What changes is the ending.", "A free film of HfO2 with faces that come from the fluorite cube's {100}, 6 layers of cations thick, at its crystal's own lattice, with 1 × (O replaced by 2 Cl) on each face of the cell. What changes is the phase and its face.", "A free film of a compound in the phase polar orthorhombic (Pca2₁) with (100) faces, 6 layers of cations thick, at its crystal's own lattice, with 1 × (O replaced by 2 Cl) on each face of the cell. What changes is the compound."], "method": "Plane-wave PAW DFT in VASP 6.6.1, with static nuclei and a 600 eV cutoff, on a neutral periodic film of Hf12O22Cl4 with 14 Å of vacuum and a dipole correction. It was cut from the crystal's r²SCAN+rVV10 structure (indexed on a cell of 5.225, 5.015 and 5.038 Å at 90.0°, 90.0° and 90.0°), with a face of 5.015 × 5.038 Å at 90.0°. Energies are on a 2×2 k-mesh that is shifted off Γ. Levels are on a 2×2 one with Γ, which can miss a band's edge, and so are HSE06's energies, as differences from r²SCAN+rVV10's. One-shot HSE06 is HSE06's energy and levels on r²SCAN+rVV10's orbitals, without self-consistency. There is no vibrational energy, substrate or electrode. The learned potential PET-MAD, with an electrostatic term of ours, relaxed 572 arrangements of a face on 2 cuts of the crystal, with the inside held, and then 37 whole films. It also relaxed 1 start made from the forms that like films take at another thickness or strain, in a smaller cell or in a like compound. With steps from PET-MAD, r²SCAN+rVV10 relaxed 4 structures, and this is the lowest that keeps the phase. The others ended +1.38, +1.46 and +1.53 eV from it. No larger cell was searched, and no other phase unless this film or a like one fell into it. Every atom was free, with no symmetry. The other functionals' values are single points on that structure and on its crystal's. By our own marks, a film keeps its phase if at most a twentieth of its middle layers' bonds break, as few are new, and as vectors they lie within 0.35 Å of the crystal's on average. A bond that moves by over 1.2 Å counts as broken.", "known_errors": ["We have no measured energy for this sort of ending.", "The crystals' ionisation energies in HSE06, one-shot or self-consistent, against 9 from photoemission on oxides and GaN: 7% off on average (our mark is 10%), and 3 are too large in size; the changes between them are 71% off (mark 50%), and 24 of 27 go the right way. This missed our marks.", "A search with twice the effort, from another seed, found a lower form, by over 0.02 J/m², in 3 of 34 films with an ending or moved ions that keep their phase. The largest gain was 0.09 J/m², or 8% of their mean surface energy.", "The records give the forms so found, but a film with no such start may have missed as much.", "In PBEsol, Quantum ESPRESSO's energies for each area differ from VASP's by 1.1% on average, in 82 of our bare films.", "On average over the 348 of our bare HfO2 films that had both, one-shot HSE06 differs from self-consistent HSE06 by 0.3% in the energy for each area, +0.05 eV (+0.6%) in the ionisation energy and +0.13 eV (+2.5%) in the gap.", "Another code, our DFT code, with its own PAW files, puts the polar, antipolar and tetragonal crystals' r²SCAN+rVV10 energies over the monoclinic's within 2.1 meV per cation of VASP's, and within 3.5%."], "doubts": ["Some of these results are doubtful; see the notes after them."], "thickness_at_the_crystal's_density_nm": 1.57, "r²SCAN+rVV10_phase": "Of the 50 bonds that its middle has as cut, it has broken 0, and it has made 0 new. As vectors they lie 0.04 Å from the crystal's. The coordination there is 6.8. So it keeps its phase.", "energies": {"about": "The film's energy over that of its crystal and the gases, for the area of its two faces, so it's their mean. The cell takes up 4 HCl and gives off 2 H2O, as free molecules at 0 K.", "surface_energy_J_per_m2": {"r²SCAN+rVV10": 0.827, "r²SCAN": 0.681, "PBEsol": 0.631, "LDA": 0.741, "one-shot HSE06": 0.545, "HSE06": 0.538, "spread_as_percent_of_the_main_value": 35}, "the_compound's_usual_phase": "monoclinic (P2₁/c)", "the_film's_energy_over_that_phase's_crystal_and_the_gases_meV_per_cation": {"r²SCAN+rVV10": 262.0, "r²SCAN": 240.8, "PBEsol": 225.9, "LDA": 243.2, "one-shot HSE06": 215.0, "HSE06": 213.9}, "its_own_crystal's_part_of_that_meV_per_cation": {"r²SCAN+rVV10": 44.8, "r²SCAN": 61.7, "PBEsol": 60.0, "LDA": 48.6, "one-shot HSE06": 71.9, "HSE06": 72.4}, "coverage": "3.96 × (O replaced by 2 Cl) per nm²", "energy_of_the_change_from_the_bare_film_eV": {"for": "each (O replaced by 2 Cl)", "r²SCAN+rVV10": -1.829, "r²SCAN": -1.609, "PBEsol": -1.58, "LDA": -1.847, "one-shot HSE06": -1.555, "HSE06": -1.556, "methods_agree_on_the_sign": "yes"}}, "r²SCAN+rVV10_stress": {"about": "The film's stress beyond its crystal's, as the mean of its two faces. It's positive where a face would shrink, and x is along the cell's first axis.", "surface_stress_N_per_m": {"xx": -1.17, "yy": -1.46, "xy": 0.0}}, "r²SCAN+rVV10_polarisation": {"cations'_mean_shift_against_the_anions_along_x_y_and_the_normal_A": {"in_the_crystal": [0.0, -0.287, 0.0], "in_the_film's_middle": [0.0, -0.283, 0.0]}, "about_that_shift": "The film's is the crystal's, plus the mean change in each middle cation's offset from the centre of the 8 anions that are its nearest in the unstrained crystal.", "that_shift_in_the_middle_along_the_crystal's_as_percent_of_it": 98}, "levels_eV": {"the_top's_vacuum_over_the_bottom's": {"r²SCAN+rVV10": 0.0, "r²SCAN": 0.0, "PBEsol": 0.0, "LDA": 0.0, "HSE06": 0.0}, "about_the_edges": "Against the vacuum beside each face. The film's own edges are its last filled and first empty levels, wherever in the film they lie. The crystal's edges are those of the bulk, placed by the mean potential at the middle layers' cations, so they leave out surface states and confinement.", "the_film's_own_edges": {"r²SCAN+rVV10": {"top": {"ionisation_energy": 8.78, "electron_affinity": 3.99}, "bottom": {"ionisation_energy": 8.78, "electron_affinity": 3.99}, "gap": 4.78}, "one-shot HSE06": {"top": {"ionisation_energy": 9.5, "electron_affinity": 3.5}, "bottom": {"ionisation_energy": 9.5, "electron_affinity": 3.5}, "gap": 6.0}, "HSE06": {"top": {"ionisation_energy": 9.48, "electron_affinity": 3.61}, "bottom": {"ionisation_energy": 9.48, "electron_affinity": 3.6}, "gap": 5.87}}, "the_crystal's_edges": {"r²SCAN+rVV10": {"top": {"ionisation_energy": 8.99, "electron_affinity": 3.99}, "bottom": {"ionisation_energy": 8.98, "electron_affinity": 3.99}, "gap": 4.99}, "one-shot HSE06": {"top": {"ionisation_energy": 9.74, "electron_affinity": 3.5}, "bottom": {"ionisation_energy": 9.74, "electron_affinity": 3.5}, "gap": 6.24}, "HSE06": {"top": {"ionisation_energy": 9.75, "electron_affinity": 3.6}, "bottom": {"ionisation_energy": 9.75, "electron_affinity": 3.6}, "gap": 6.15}}, "change_in_the_crystal's_ionisation_energy_from_the_bare_film_as_the_faces'_mean": {"r²SCAN+rVV10": 0.94, "one-shot HSE06": 0.94, "HSE06": 0.96, "methods_agree_on_the_sign": "yes"}}, "r²SCAN+rVV10_structure": {"about": "Coordinations are Hoppe's effective ones, with their weighted bond lengths. An anion's charge is Bader's, with its hydrogens'. A face's anions are those down to 1.2 Å under its outer layer of cations.", "space_group_within_0.05_A": "P2_1", "its_cut_leaves_two_like_faces": true, "the_crystal": {"coordination": 6.8, "bond_A": 2.131, "bader_charge_e": 2.66, "anions": ["4 O on 3 cations at 2.10 Å, -1.32 e", "4 O on 4 cations at 2.17 Å, -1.34 e"]}, "layers_of_cations_from_the_top": {"coordination": [5.6, 6.8, 6.8, 6.8, 6.8, 5.6], "bond_A": [2.143, 2.127, 2.129, 2.129, 2.127, 2.143], "bader_charge_e": [2.57, 2.65, 2.66, 2.66, 2.65, 2.57]}, "each_face's_anions_and_any_foreign_ones_inside": {"top": ["1 Cl on 1 cation at 2.35 Å, -0.64 e", "1 Cl on 2 cations at 2.68 Å, -0.69 e", "3 O on 3 cations at 2.06 Å, -1.27 e"], "bottom": ["1 Cl on 1 cation at 2.35 Å, -0.64 e", "1 Cl on 2 cations at 2.68 Å, -0.69 e", "3 O on 3 cations at 2.06 Å, -1.27 e"]}, "cell_A": [[5.015, 0.0, 0.0], [0.0, 5.038, 0.0], [0.0, 0.0, 33.4]], "fractional_positions": {"Cl": "0.5357 0.6634 0.7910; 0.9604 0.1509 0.7359; 0.0395 0.6508 0.2642; 0.4639 0.1636 0.2090", "Hf": "0.6942 0.7264 0.7256; 0.7285 0.2600 0.6610; 0.2759 0.7453 0.6521; 0.2658 0.2469 0.5838; 0.7337 0.7470 0.5729; 0.7314 0.2460 0.5051; 0.2688 0.7460 0.4949; 0.2665 0.2470 0.4271; 0.7344 0.7468 0.4162; 0.7243 0.2452 0.3479; 0.2717 0.7600 0.3391; 0.3059 0.2264 0.2744", "O": "0.4565 0.4908 0.6949; 0.5063 0.9813 0.6903; 0.9453 0.6094 0.6811; 0.0750 0.1117 0.6386; 0.5487 0.4985 0.6189; 0.5384 0.9997 0.6137; 0.0717 0.6081 0.6000; 0.9299 0.1086 0.5579; 0.4585 0.4954 0.5418; 0.4607 0.9959 0.5363; 0.9292 0.6081 0.5208; 0.0709 0.1080 0.4793; 0.5394 0.4959 0.4637; 0.5417 0.9954 0.4582; 0.0702 0.6086 0.4421; 0.9285 0.1081 0.4000; 0.4617 0.4997 0.3863; 0.4515 0.9985 0.3811; 0.9252 0.6118 0.3614; 0.0549 0.1093 0.3190; 0.4938 0.4813 0.3098; 0.5437 0.9908 0.3051"}}, "notes_on_the_results": {"doubts": ["It lies on another cut of the crystal than the one that breaks the fewest bonds, on which it ended higher or left its phase. Its cut leaves part of a rumpled layer on each face, so each of its layers here joins parts of two. Like films may lie on either cut, and a difference between them can be mainly due to that.", "The bare film that its change counts from lies on another cut of the crystal, so that change includes rearranging the film from one cut to the other.", "The bare film that its change counts from is only metastable, 0.06 J/m² over one that has left the phase, in r²SCAN+rVV10."]}, "run_times": ["a crystal's r²SCAN+rVV10 relaxation in VASP, with steps from PET-MAD (12 atoms): 430 s on 8 vCPUs (AMD EPYC).", "a search of the faces with the learned potential PET-MAD, 6 runs (36 to 38 atoms): 100 to 260 s each on 16 vCPUs (AMD EPYC, Intel Xeon).", "a film's r²SCAN+rVV10 relaxation in VASP, with steps from PET-MAD, 6 runs (36 to 38 atoms): 561 to 788 s each on 16 vCPUs (AMD EPYC, Intel Xeon).", "relaxations with the learned potential PET-MAD, 5 runs (36 to 38 atoms): 15 to 57 s each on 8 vCPUs (AMD EPYC, Intel Xeon).", "a film's single points in VASP, in r²SCAN+rVV10, r²SCAN, PBEsol and the LDA, with Bader's charges by critic2, 2 runs (36 to 38 atoms): 396 to 553 s each on 16 vCPUs (AMD EPYC).", "a film's one-shot HSE06 single point in VASP, after one in r²SCAN+rVV10, 2 runs (36 to 38 atoms): 356 to 398 s each on 16 vCPUs (AMD EPYC).", "a film's HSE06 single point in VASP, after one in r²SCAN+rVV10, 2 runs (36 to 38 atoms): 1,683 to 3,334 s each on 32 vCPUs (AMD EPYC).", "a crystal's single points in VASP, in r²SCAN+rVV10, r²SCAN, PBEsol and the LDA, with Bader's charges by critic2, 2 runs (12 atoms): 174 to 257 s each on 8 vCPUs (AMD EPYC).", "a crystal's one-shot HSE06 single point in VASP, after one in r²SCAN+rVV10, 3 runs (12 atoms): 95 to 135 s each on 8 vCPUs (AMD EPYC).", "a crystal's HSE06 single point in VASP, after one in r²SCAN+rVV10 (12 atoms): 544 s on 16 vCPUs (AMD EPYC).", "a crystal's HSE06 single point in VASP, after one in r²SCAN+rVV10, 2 runs (12 atoms): 583 to 599 s each on 32 vCPUs (AMD EPYC).", "a crystal's r²SCAN+rVV10 relaxation in VASP, with steps from PET-MAD (12 atoms): 473 s on 16 vCPUs (AMD EPYC).", "a crystal's single points in VASP, in r²SCAN+rVV10, r²SCAN, PBEsol and the LDA, with Bader's charges by critic2 (12 atoms): 176 s on 16 vCPUs (AMD EPYC).", "a molecule's r²SCAN+rVV10 relaxation in VASP, and its single points in the other functionals, 2 runs (2 to 3 atoms): 239 to 457 s each on 16 vCPUs (AMD EPYC)."]}